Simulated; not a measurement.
{"formula": "Co", "space_group": "P6_3/mmc", "property": "orbital make-up of the electronic states", "method": {"name": "r²SCAN, with Löwdin's projections of the states", "program": "our DFT code", "known_error": "In our tests on 61 crystals, our DFT code and VASP agreed within 0.05 eV on a centre and 1 point on a share nine times in ten, but another choice of orbitals often changes a share by 10 to 60% of itself, and typically moves a centre by 0.1 eV, or by 0.3 for an early metal's d and 0.7 for a metal's p."}, "notes": ["Our DFT code projects the states on free atoms' orbitals, made orthogonal by Löwdin's method, and our own script averages over energy, so counts and shares are approximate.", "A shell's centre is the mean energy of the middle 80% of its filled states, over all its element's atoms, and its marks are the means around their 10% and 90% points. Its count includes its share of the bonds, so a formally empty shell has one too.", "Energies are from the Fermi level, and states are counted down to −12 eV. A shell may have gaps between its marks, so its centre is a mean and needn't be a level. Weight in a distant band can pull a mark far out, and the centre too.", "Densities of states are of both spins, and are converged to about 5%, except beside narrow peaks and in dips. Those at the Fermi level are averaged over about 0.1 eV, so beside a steep edge they take in its tail.", "The rest of the states lies in shells that aren't named, such as most elements' outer s, or in no orbital, as between the atoms. Most metals' empty p shells aren't projected on, so their neighbours' counts and shares take in part of that weight.", "The remaining notes are on the crystal's structure and ground state.", "A crystal with this formula and space group has been made, but this one began from another, predicted structure, and needn't have the same arrangement of atoms.", "r²SCAN can give a metal moments that are too large, or that the real one lacks, and can choose the wrong order."], "values": {"filled_shells": {"Co 3d": {"electrons_per_atom": 7.8, "centre_eV": -2.82, "lower_mark_eV": -5.0, "upper_mark_eV": -0.9}}, "states_at_the_fermi_level_per_eV_per_atom": 0.63, "mean_states_per_eV_per_atom_in_ranges_from_the_fermi_level": {"−1.5 to 0 eV": 1.11, "−0.3 to 0 eV": 0.75, "0 to 0.3 eV": 0.67, "0 to 1.5 eV": 1.18}, "shares_at_the_fermi_level_percent": {"Co 3d": 85, "the rest": 15}, "states_at_the_fermi_level_per_eV_per_atom_of_its_element": {"Co 3d": 0.54}}, "structure": {"cell": {"a": 2.472, "c": 8.072}, "sites": [["Co", "2a", 0, 0, 0], ["Co", "2c", "1/3", "2/3", 0.25]], "relaxed_in": "r²SCAN", "starting_structure": "a calculated one from the Alexandria database"}, "ground_state": {"method": "r²SCAN", "program": "our DFT code", "energy_above_hull_meV_per_atom": 23, "magnetic_order": "ferromagnetic"}, "notes_on_the_results": {"notes": ["Within 1.5 eV of the Fermi level the density of states, per eV and atom and averaged over about 0.1 eV, is highest (2.33) at the lower end of that range. Within 1.5 eV of the Fermi level it is lowest (0.62) at +0.05 eV.", "The remaining notes are on the crystal's structure and ground state.", "The crystal lies 23 meV per atom above another structure of this formula, one from the Materials Project in space group Im-3m."]}, "run_times": {"this_property": ["Our DFT code, r²SCAN single point with density of states (4 atoms, 1,280 k-points, 7,200-point k-mesh for the density of states, spin-polarised): 37 s on 4 vCPUs (AMD EPYC)."]}}